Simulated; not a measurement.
{"material": "amorphous Mo₄₇N₃₃W₂₀", "nominal_atomic_percent": {"Mo": 47.0, "N": 33.0, "W": 20.0}, "how_its_cells_were_made": "The learned potential PET-MAD-S 1.6 cooled 6 melts of about 100 atoms (starting temperature 3600 to 4000 K) at 79 to 250 K/ps, with its pressure corrected to DFT's, to 45% of their starting temperature, and then to 300 K in a few ps. VASP, in r²SCAN at one k-point, without spin, then relaxed each glass's atoms and volume at 0 K. Springs keep nitrogen atoms from pairing while a cell is hot, so a real melt might lose that nitrogen as gas. So fast a quench leaves more disorder than a real glass has, and the composition may really crystallise or unmix.", "cells": 6, "density": {"method": "The volume that VASP's r²SCAN gave after the learned potential's quench.", "known_error": "Against 31 measured amorphous metals it was 3% high on average, and its root-mean-square error in a change was 9%.", "g_per_cm3": 11.1}, "resistivity": {"method": "Calculated by the Kubo–Greenwood formula, in r²SCAN without spin, by our plane-wave PAW DFT code, at 500 eV on a shifted 3×3×3 mesh. The formula's delta function is broadened to a half-width of 0.1 eV at 1/e of its height. The cells' conductivities are averaged over the axes and then over the cells. The structure is VASP's relaxed one, with no thermal motion, so the temperature enters only by the Fermi function. Spin–orbit coupling, localisation beyond the cell, and a real sample's impurities, voids and surfaces are left out.", "known_error": "It narrowly missed our bar on 93 measured amorphous metals with under 40% of Mn, Fe and Co. It was about 10% low on average, and the root-mean-square error of the logarithm was 26% (32% among films), against 53% for one constant. By a split made afterwards, the 71 that are based on transition metals give 21% against 28%, with 83% of clearly different pairs in the right order, where our bar is 85%. All ten that measure over 300 µΩ cm came out at 0.4 to 0.7 of that. Only one of the 93 held nitrogen, and none was a boride or phosphide of an early transition metal.", "numerical_tests": "In tests on other cells, a 4×4×4 mesh moved seven resistivities by −2 to +7%. In PBEsol, 200 atoms moved three glasses' by about 1%, and raised a better conductor's by 19%. Our own sum on VASP's matrix elements agreed within 3% in three cells, in r²SCAN and PBEsol.", "cautions": ["Some of these results are doubtful; see the notes after them."], "at_300_k_microohm_cm": 188.0, "its_standard_error_over_the_cells": 6.0, "by_cell_microohm_cm": {"1": 203.0, "2": 192.0, "3": 176.0, "4": 169.0, "5": 182.0, "6": 210.0}, "at_other_broadenings_microohm_cm": {"0.05 eV": 208.0, "0.2 eV": 175.0, "0.4 eV": 164.0}, "notes_on_the_results": {"cautions": ["In cells 1, 2, 3, 4, 5 and 6, the program found no broadening at which the conductivity is level at 300 K.", "Among the checked alloys that were calculated at 100 to 200 µΩ cm, one constant did as well as this method (22%), so a small difference from another such alloy may not be real."]}}, "thermal_conductivity": {"method": "The electrons' part is from the same Kubo–Greenwood sums, in r²SCAN without spin, by our plane-wave PAW DFT code. The vibrations' part is by the harmonic theory of Allen and Feldman, in r²SCAN without spin, by our plane-wave PAW DFT code. That relaxed the atoms of cells 1 and 2 again, and found the force constants by perturbation theory, at 500 eV and Γ with the levels smeared by 0.2 eV. They were interpolated to 4×4×4 wavevectors, and the theory's delta function was given a standard deviation of 0.68 to 0.7 meV. The structure is frozen at every temperature. Anharmonicity and the long free paths of sound waves are left out.", "known_error": "It failed our check on 17 totals from laboratories, with a root-mean-square error of the logarithm of 44%, against 42% for a guess from one resistivity for all. Without one paper's three Fe–Sn films, whose values are indirect, those are 27 and 39%. By a split made afterwards, the seven non-magnetic ones, all bulk glasses of Zr or Pd, give 9 and 15%, but are too few to judge by. The electrons' part has the resistivity's error. In five non-magnetic glasses the vibrations' part was 0.4 to 0.8 of what the measured total leaves after the Wiedemann–Franz law. Only room temperature was compared.", "total_at_300_k_w_per_m_k": 4.6, "electrons_part_at_300_k_w_per_m_k": 4.01, "their_lorenz_number_v2_per_k2": 2.51e-08, "vibrations_part_at_300_k_w_per_m_k": 0.59, "total_by_temperature_w_per_m_k": {"100 K": 1.74, "150 K": 2.48, "200 K": 3.19, "250 K": 3.9, "300 K": 4.6, "400 K": 6.01, "500 K": 7.46, "600 K": 8.94}}, "thermopower": {"method": "The same Kubo–Greenwood sums, in r²SCAN without spin, by our plane-wave PAW DFT code.", "known_error": "It isn't converged in the mesh or the broadening, and halving or doubling that flipped its sign in about a third of 270 alloys. In three papers' nine glasses, eight of them based on Ca or Ga, its sign was right, and its root-mean-square error was 4 µV/K, against 6 for guessing zero. It didn't follow their changes with composition.", "at_300_k_microvolt_per_k": -1.5, "its_standard_error_over_the_cells": 1.0, "at_other_broadenings_microvolt_per_k": {"0.05 eV": -3.4, "0.2 eV": -1.0}}, "density_of_states": {"method": "Our sums over the same levels, in r²SCAN without spin, by our plane-wave PAW DFT code, each broadened by exp(−x²/s²) with s = 0.15 eV, and counting both spins.", "known_error": "It wasn't checked against measurements. A measured Sommerfeld coefficient is larger than the bare one, by the electrons' coupling to vibrations and spins.", "at_the_fermi_level_per_ev_and_atom": 0.5, "bare_sommerfeld_coefficient_mj_per_k2_and_mole_of_atoms": 1.2, "by_depth_below_the_fermi_level_per_ev_and_atom": {"0.5 eV": 0.55, "1 eV": 0.62, "1.5 eV": 0.69, "2 eV": 0.72, "2.5 eV": 0.77, "3 eV": 0.79, "3.5 eV": 0.75, "4 eV": 0.58, "4.5 eV": 0.37, "5 eV": 0.38, "5.5 eV": 0.48, "6 eV": 0.56, "6.5 eV": 0.64, "7 eV": 0.68, "7.5 eV": 0.6, "8 eV": 0.42}}, "thermodynamics": {"method": "Our harmonic sums over the modes of cells 1 and 2, in r²SCAN without spin, by our plane-wave PAW DFT code, at constant volume and with no part for electrons or spins.", "known_error": "They weren't checked against measurements. They leave out anharmonicity, expansion, the glass transition and the configurational entropy.", "heat_capacity_j_per_g_k": {"100 K": 0.128, "150 K": 0.172, "200 K": 0.202, "250 K": 0.223, "300 K": 0.238, "400 K": 0.256, "500 K": 0.267, "600 K": 0.273}, "vibrational_entropy_at_300_k_j_per_k_and_mole_of_atoms": 25.2, "zero_point_energy_mev_per_atom": 53.9}, "notes_on_the_results": {"remarks": ["1 of the 6 melts showed Bragg peaks at first, and ended amorphous only when cooled again, faster."]}, "run_times": ["r²SCAN ground state and Kubo–Greenwood sums in our DFT code, 6 runs (98 to 102 atoms): 150 to 193 s each on 16 vCPUs (AMD EPYC).", "r²SCAN relaxation, perturbation theory and Allen–Feldman sums in our DFT code, 2 runs (98 to 102 atoms): 560 to 576 s each on 16 vCPUs (AMD EPYC)."]}